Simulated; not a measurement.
{"title": "On CaF₂(111), one Ca atom takes 2 acac in exchange for the surface's halide", "sort": "ligand exchange", "process": "A model of a step in thermal atomic layer etching. Materials and reagents are varied systematically, so this pair needn't be a known or workable etch.", "surface": "CaF₂(111). The reacting atom is one of the top Ca atoms, chosen for its low coordination. It starts with 7 F as neighbours, of which no F is terminal.", "notation": "Each energy is that of its equation's right side less the left, so it's negative where energy is released. What isn't in square brackets is a gas. acac is acetylacetonate.", "series": [{"series": "On fluorides and fluorinated surfaces, a metal atom takes 2 acac in exchange for the surface's halide", "what_changes": "the surface", "here": "CaF₂(111)"}, {"series": "On the (111) face of a fluorite difluoride, a metal atom takes 2 acac in exchange for the surface's halide", "what_changes": "the compound", "here": "CaF₂"}, {"series": "On CaF₂(111), one Ca atom takes 2 of an anionic ligand in exchange for the surface's halide", "what_changes": "the ligand", "here": "acac"}, {"series": "On CaF₂(111), one Ca atom takes one acac after another", "what_changes": "their number", "here": 2}, {"series": "On fluorides and fluorinated surfaces, a metal atom takes as many acac as its valence", "what_changes": "the surface", "here": "CaF₂(111)"}], "method": {"slab": "The slab was cut from the crystal, at r²SCAN+rVV10's lattice, as a stoichiometric and nonpolar one whose ending the learned potential PET-MAD chose. Both its sides were relaxed in r²SCAN+rVV10 before its lowest atoms were held. For this record DFT relaxed all but the 24 held atoms of the slab's 108 (Ca₃₆F₇₂), in a periodic cell of 13.27 by 13.27 Å at 60° (1.52 nm²) that is 27.5 Å high.", "dft": "Plane-wave PAW DFT in our DFT code, with a cutoff of 570 eV (around which the plane waves fade out), the Γ point alone, Gaussian smearing of 0.02 eV and a dipole correction. Each gas is one molecule in a box, at the same cutoff. Structures were converged on r²SCAN+rVV10's own forces, to 0.03 eV/Å unless a doubt says otherwise, by our optimiser, in which a learned potential only chooses the next point. Each energy is then a single point with a search for lower electronic states, magnetic ones included. The values in HSE06-D3(BJ), rev-vdW-DF2, RPBE and ωB97M-V are such single points on r²SCAN+rVV10's structures, and not those methods' own minima or saddles. RPBE has no dispersion term, so can put a state that dispersion binds, as it does a large adsorbed molecule, far too high.", "search": "Each changed surface was searched with the potential PET-MAD-S 1.6, learned from r²SCAN without spin, with D3(BJ) added, in 144 to 480 relaxations from random starts, short hot dynamics, ligands placed anew and hops of anions. Only forms in which every ligand is whole and bonded to the reacting atom, and no other metal atom has moved by over 1.6 Å, were counted. Those counts include a deeper search, from new starts and with more moves of anions, for the surface with 2 acac on its Ca atom and 2 F fewer and the surface without its Ca atom and 2 F. The vacancy was also searched without the limit on moves, which gained 0.1 eV at most. Molecules' shapes and spins were searched with the learned potential OrbMol-v2. DFT relaxed the lowest one or few of each, and its own lowest is given. A lower form may exist.", "crystal": "The bulk crystal is CaF₂ in the space group Fm-3m, relaxed in r²SCAN+rVV10, with a 7×7×7 mesh of k-points."}, "known_errors": ["This sort missed our check against the temperatures at which chlorosilanes and TiCl₄ begin to etch fluoride powders, which tests only an order. Over 17 cases, the energy of an atom's whole removal from one flat face in r²SCAN+rVV10 put 28 of 38 like pairs (74%) in the measured order, where the mark was 75% and chance gives 50%. Those cases rest on seven slabs, and no other ligand or sort of surface was tested.", "A search with twice the effort and another seed led DFT to a form of one of the changed surfaces over 0.1 eV lower in 11 of 46 repeated cases (by up to 1.33 eV). Those repeats were made without any deeper search. On halides, slabs with 1.5 to 2.1 times the atoms changed 12 cases' energies by 0.076 eV on average (2.1% of their mean size), and by at most 0.22. VASP, on the same structures and where it found the same total moments, changed 26 cases' energies by 0.035 eV on average (1.3% of their mean size), and by at most 0.18. A finer k-mesh changed 24 cases' energies by 0.007 eV on average (0.2% of their mean size), and by at most 0.08.", "With two or more ligands on the atom, one search alone can miss a far lower form. ", "Molecules and crystals passed our check of the changes between like cases, against measured or tabulated enthalpies, which include the vibrations that these energies lack. r²SCAN+rVV10's mean errors, with their shares of the enthalpies' mean size, were 0.17 eV (5%) for 19 sublimations of halides, 0.10 eV (9%) for 13 gaseous dimers and adducts, 0.31 eV (33%) for 9 gas reactions that each exchange two to four F for Cl (half of it from InF₃ alone) and 0.33 eV (35%) for 4 reactions that form gaseous acetylacetonates. In the first two groups its values mostly lie above the enthalpies. On r²SCAN+rVV10's structures the four shares were 4, 8, 50 and 52% in HSE06-D3(BJ); 11, 10, 39 and 46% in rev-vdW-DF2; 43, 42, 41 and 53% in RPBE; 4, 5, 35 and 24% in ωB97M-V.", "Energies are electronic ones, extrapolated to no smearing, with no zero-point, thermal or entropy terms and no spin–orbit coupling. They hold for this slab and coverage, and the slab's size wasn't varied for this case.", "These are differences between minima. No barrier was calculated, nor any decomposition of the ligands, and each gas is the one written molecule, though some would condense or form larger ones."], "doubts": ["Some of these results are doubtful; see the notes after them."], "values": [{"quantity": "energy to take up the last ligand from its acid", "definition": "[the surface with 1 acac on its Ca atom and 1 F fewer] + Hacac → [the surface with 2 acac on its Ca atom and 2 F fewer] + HF", "eV": {"r²SCAN+rVV10": 0.36, "HSE06-D3(BJ)": 0.28, "rev-vdW-DF2": 0.5, "RPBE": 1.33, "ωB97M-V": 0.29}, "agreement": "The 4 methods with dispersion agree on the sign, and span 0.22 eV, or 61% of r²SCAN+rVV10's value. RPBE, without dispersion, has the same sign as r²SCAN+rVV10."}, {"quantity": "energy for the atom to leave with its ligands", "definition": "[the surface with 2 acac on its Ca atom and 2 F fewer] → [the surface without its Ca atom and 2 F] + Ca(acac)₂", "eV": {"r²SCAN+rVV10": 4.53, "HSE06-D3(BJ)": 4.58, "rev-vdW-DF2": 3.86, "RPBE": 1.49, "ωB97M-V": 4.61}, "agreement": "The 4 methods with dispersion agree on the sign, and span 0.75 eV, or 17% of r²SCAN+rVV10's value. RPBE, without dispersion, has the same sign as r²SCAN+rVV10."}, {"quantity": "energy for the atom to leave as its plain halide", "definition": "[the starting surface] → [the surface without its Ca atom and 2 F] + CaF₂", "eV": {"r²SCAN+rVV10": 6.55, "HSE06-D3(BJ)": 6.46, "rev-vdW-DF2": 5.92, "RPBE": 4.75, "ωB97M-V": 6.66}, "agreement": "The 4 methods with dispersion agree on the sign, and span 0.74 eV, or 11% of r²SCAN+rVV10's value. RPBE, without dispersion, has the same sign as r²SCAN+rVV10."}, {"quantity": "energy of the whole removal from this site", "definition": "[the starting surface] + 2 Hacac → [the surface without its Ca atom and 2 F] + Ca(acac)₂ + 2 HF", "eV": {"r²SCAN+rVV10": 5.39, "HSE06-D3(BJ)": 5.19, "rev-vdW-DF2": 4.93, "RPBE": 3.87, "ωB97M-V": 5.33}, "agreement": "The 4 methods with dispersion agree on the sign, and span 0.46 eV, or 9% of r²SCAN+rVV10's value. RPBE, without dispersion, has the same sign as r²SCAN+rVV10."}, {"quantity": "energy of the whole removal from the bulk crystal", "definition": "[one Ca atom's share of the bulk crystal] + 2 Hacac → Ca(acac)₂ + 2 HF", "eV": {"r²SCAN+rVV10": 3.45, "HSE06-D3(BJ)": 3.3, "rev-vdW-DF2": 3.13, "RPBE": 2.32, "ωB97M-V": 3.27}, "agreement": "The 4 methods with dispersion agree on the sign, and span 0.32 eV, or 9% of r²SCAN+rVV10's value. RPBE, without dispersion, has the same sign as r²SCAN+rVV10."}, {"quantity": "energy to take up the last ligand from another reagent", "definition": "[the surface with 1 acac on its Ca atom and 1 F fewer] + Sn(acac)₂ → [the surface with 2 acac on its Ca atom and 2 F fewer] + SnF(acac)", "eV": {"r²SCAN+rVV10": 0.13, "HSE06-D3(BJ)": 0.05, "rev-vdW-DF2": 0.24, "RPBE": 0.76, "ωB97M-V": 0.14}, "agreement": "The 4 methods with dispersion agree on the sign, and span 0.19 eV, or 146% of r²SCAN+rVV10's value. RPBE, without dispersion, has the same sign as r²SCAN+rVV10."}, {"quantity": "energy of the whole removal from this site by that reagent", "definition": "[the starting surface] + 2 Sn(acac)₂ → [the surface without its Ca atom and 2 F] + Ca(acac)₂ + 2 SnF(acac)", "eV": {"r²SCAN+rVV10": 4.93, "HSE06-D3(BJ)": 4.73, "rev-vdW-DF2": 4.4, "RPBE": 2.74, "ωB97M-V": 5.03}, "agreement": "The 4 methods with dispersion agree on the sign, and span 0.63 eV, or 13% of r²SCAN+rVV10's value. RPBE, without dispersion, has the same sign as r²SCAN+rVV10."}], "states": {"about": "All of these are r²SCAN+rVV10's, unless a key names another method. An atom's number is its place in the cell, and a bonded neighbour is any atom within about 1.3 times the sum of the covalent radii. A slab's gap and edges are those of the whole thin slab at its k-points, surface states and underside included, so they aren't the material's own. Where a molecule has no bound empty level, its LUMO is a state of its box. The dipole is the whole cell's, and is positive where its positive end is on top. Numbers differ from state to state. Positions are those of the reacting atom, its ligands and their bonded neighbours, or of the atoms around a vacancy, with the vacuum along +z.", "each": [{"state": "the starting surface", "formula": "Ca₃₆F₇₂", "bonded_neighbours_Å": {"Ca16": "F64 2.33, F96 2.35, F65 2.35, F86 2.35, F84 2.35, F67 2.35, F87 2.35"}, "bonds_that_tie_it_to_the_surface_Å": {"Ca16": [2.33, 2.35, 2.35, 2.35, 2.35, 2.35, 2.35]}, "bader_charges_e": {"Ca16": 1.7}, "gap_eV": {"r²SCAN+rVV10": 7.54, "HSE06-D3(BJ)": 8.63}, "band_edges_from_the_vacuum_eV": {"r²SCAN+rVV10": {"highest_filled": -8.5, "lowest_empty": -0.96}, "HSE06-D3(BJ)": {"highest_filled": -9.56, "lowest_empty": -0.93}}, "dipole_e_Å": 0.03, "positions_Å": "Ca16 9.95 9.58 13.05; F64 9.95 9.58 10.71; F65 7.74 9.58 12.25; F67 11.06 7.66 12.26; F84 11.06 11.49 12.26; F86 8.85 7.66 13.84; F87 12.16 9.58 13.84; F96 8.85 11.49 13.85"}, {"state": "the surface with 1 acac on its Ca atom and 1 F fewer", "formula": "Ca₃₆C₅H₇O₂F₇₁", "other_starts_relaxed_by_dft_lie_higher_by_eV": [0.0, 0.0, 0.0], "bonded_neighbours_Å": {"Ca16": "F66 2.30, F64 2.31, F63 2.32, F85 2.33, F83 2.34, F95 2.34, O108 2.55"}, "bonds_that_tie_it_to_the_surface_Å": {"Ca16": [2.3, 2.31, 2.32, 2.33, 2.34, 2.34]}, "ligands'_bonds_to_metal_atoms_Å": ["acac: O108–Ca16 2.55, O108–Ca24 2.70, O108–Ca34 2.55, O114–Ca24 2.28"], "rise_from_its_starting_place_Å": -0.01, "bader_charges_e": {"Ca16": 1.69, "O108": -1.31, "O114": -1.25, "sum over the ligands": -0.84}, "gap_eV": {"r²SCAN+rVV10": 3.93, "HSE06-D3(BJ)": 4.78}, "dipole_e_Å": 0.27}, {"state": "the surface with 2 acac on its Ca atom and 2 F fewer", "formula": "Ca₃₆C₁₀H₁₄O₄F₇₀", "other_starts_relaxed_by_dft_lie_higher_by_eV": [0.02, 0.03, 0.06], "bonded_neighbours_Å": {"Ca16": "F66 2.33, F85 2.36, F86 2.37, F83 2.38, F63 2.39, F64 2.46, O113 2.55, O121 2.56"}, "bonds_that_tie_it_to_the_surface_Å": {"Ca16": [2.33, 2.36, 2.37, 2.38, 2.39, 2.46]}, "ligands'_bonds_to_metal_atoms_Å": ["acac: O107–Ca33 2.29, O113–Ca16 2.55, O113–Ca33 2.76, O113–Ca36 2.58", "acac: O121–Ca16 2.56, O121–Ca22 2.84, O127–Ca22 2.63, O127–Ca23 2.41, O127–Ca24 2.78"], "rise_from_its_starting_place_Å": 0.12, "bader_charges_e": {"Ca16": 1.7, "O107": -1.25, "O113": -1.31, "O121": -1.26, "O127": -1.31, "sum over the ligands": -1.7}, "gap_eV": {"r²SCAN+rVV10": 3.7, "HSE06-D3(BJ)": 4.56}, "band_edges_from_the_vacuum_eV": {"r²SCAN+rVV10": {"highest_filled": -5.52, "lowest_empty": -1.81}, "HSE06-D3(BJ)": {"highest_filled": -5.97, "lowest_empty": -1.41}}, "dipole_e_Å": 0.51, "positions_Å": "Ca16 10.02 9.43 13.17; Ca22 9.92 5.78 13.13; Ca23 13.31 3.73 12.99; Ca24 13.29 7.73 13.07; Ca33 10.02 13.45 13.20; Ca36 6.59 11.45 13.02; F63 9.98 9.52 10.78; F64 7.75 9.64 12.26; F66 8.66 7.61 13.67; F83 10.94 11.47 12.36; F85 11.14 7.56 12.26; F86 12.29 9.67 13.78; O107 9.98 13.67 15.48; C108 9.56 13.20 16.55; C109 9.83 13.99 17.81; C110 8.88 11.96 16.68; C111 8.56 11.08 15.65; C112 7.89 9.78 16.01; O113 8.77 11.29 14.38; H114 10.89 13.91 18.06; H115 9.25 13.64 18.67; H116 9.62 15.04 17.62; H117 8.60 11.65 17.67; H118 6.91 9.71 15.53; H119 7.77 9.67 17.08; H120 8.49 8.94 15.63; O121 10.85 7.78 14.93; C122 11.46 7.70 16.02; C123 11.31 8.84 17.00; C124 12.27 6.59 16.38; C125 12.57 5.52 15.55; C126 13.33 4.35 16.11; O127 12.26 5.46 14.30; H128 10.30 8.82 17.41; H129 11.43 9.78 16.47; H130 12.03 8.79 17.82; H131 12.66 6.57 17.39; H132 13.48 4.43 17.19; H133 14.30 4.25 15.62; H134 12.77 3.43 15.90"}, {"state": "Hacac", "formula": "C₅H₈O₂", "bonded_neighbours_Å": {"H1": "O8 1.03"}, "bader_charges_e": {"H1": 0.65, "O8": -1.2}}, {"state": "HF", "formula": "HF", "bonded_neighbours_Å": {"H1": "F2 0.92"}, "bader_charges_e": {"H1": 0.72, "F2": -0.72}}, {"state": "the surface without its Ca atom and 2 F", "formula": "Ca₃₅F₇₀", "other_starts_relaxed_by_dft_lie_higher_by_eV": [0.26, 0.45], "bonded_neighbours_Å": {"F64": "Ca30 2.25, Ca35 2.25, Ca14 2.38", "F63": "Ca14 2.24, Ca31 2.25, Ca15 2.25", "F66": "Ca21 2.21, Ca23 2.29, Ca15 2.33", "F83": "Ca32 2.21, Ca33 2.29, Ca31 2.33", "F93": "Ca33 2.21, Ca23 2.21", "Ca23": "F93 2.21, F66 2.29, F84 2.37, F37 2.38, F44 2.39, F48 2.43, F86 2.49", "Ca33": "F93 2.21, F83 2.29, F85 2.37, F72 2.38, F44 2.39, F70 2.43, F92 2.49", "Ca35": "F71 2.22, F64 2.25, F74 2.26, F87 2.30, F78 2.31, F90 2.33"}, "gap_eV": {"r²SCAN+rVV10": 6.36, "HSE06-D3(BJ)": 7.39}, "dipole_e_Å": 0.2, "positions_Å": "Ca23 -0.04 7.70 13.10; Ca33 -0.04 11.45 13.10; Ca35 6.43 11.42 12.96; F63 9.95 9.58 10.56; F64 7.56 9.57 12.35; F66 -2.18 7.48 12.32; F83 -2.18 11.68 12.31; F93 -0.58 9.58 14.14"}, {"state": "Ca(acac)₂", "formula": "CaC₁₀H₁₄O₄", "bonded_neighbours_Å": {"Ca1": "O22 2.22, O2 2.22, O16 2.22, O8 2.22"}, "bader_charges_e": {"Ca1": 1.66, "O2": -1.29, "O8": -1.29, "O16": -1.29, "O22": -1.29}, "homo_lumo_gap_eV": {"r²SCAN+rVV10": 3.66, "HSE06-D3(BJ)": 4.46}, "positions_Å": "Ca1 11.04 9.18 10.96; O2 11.66 9.56 8.87; C3 12.68 9.19 8.21; C4 12.75 9.66 6.78; C5 13.72 8.39 8.70; C6 13.81 7.87 10.01; C7 15.00 7.02 10.37; O8 12.95 8.05 10.92; H9 11.87 9.30 6.24; H10 12.70 10.75 6.76; H11 13.65 9.33 6.26; H12 14.53 8.16 8.03; H13 15.70 6.90 9.55; H14 15.51 7.47 11.22; H15 14.65 6.04 10.70; O16 9.07 8.40 11.61; C17 8.22 8.82 12.46; C18 6.98 7.99 12.62; C19 8.37 9.98 13.24; C20 9.47 10.86 13.20; C21 9.46 12.06 14.10; O22 10.49 10.72 12.46; H23 7.26 6.97 12.88; H24 6.46 7.93 11.67; H25 6.30 8.38 13.38; H26 7.57 10.22 13.92; H27 8.56 12.13 14.71; H28 9.56 12.96 13.50; H29 10.34 12.02 14.75"}, {"state": "CaF₂", "formula": "CaF₂", "bonded_neighbours_Å": {"Ca1": "F3 1.98, F2 1.98"}, "bader_charges_e": {"Ca1": 1.65, "F3": -0.82}}, {"state": "Sn(acac)₂", "formula": "SnC₁₀H₁₄O₄", "bonded_neighbours_Å": {"Sn1": "O8 2.15, O22 2.15, O2 2.26, O16 2.26"}, "bader_charges_e": {"Sn1": 1.45, "O22": -1.25}}, {"state": "SnF(acac)", "formula": "SnC₅H₇O₂F", "bonded_neighbours_Å": {"Sn1": "F2 1.96, O9 2.13, O3 2.13"}, "bader_charges_e": {"Sn1": 1.44, "F2": -0.76, "O9": -1.25}}]}, "notes_on_the_results": {"doubts": ["In the surface with 2 acac on its Ca atom and 2 F fewer the ligands come within 2.9 Å of their periodic images, so its energy is that of a crowded layer."]}, "run_times": ["r²SCAN+rVV10 relaxation in our DFT code, with the learned potential PET-MAD choosing the steps, 15 runs (105 to 134 atoms): 29 to 195 s each on 16 vCPUs (AMD EPYC, Intel Xeon).", "r²SCAN+rVV10 single point in our DFT code, with a search for lower electronic states, 15 runs (105 to 134 atoms): 48 to 250 s each on 16 vCPUs (AMD EPYC, Intel Xeon).", "search for low forms with the learned potential PET-MAD and D3(BJ), 7 runs (105 to 134 atoms): 1,836 to 5,051 s each on 16 vCPUs (AMD EPYC).", "search for low forms with the learned potential PET-MAD and D3(BJ) (108 atoms): 2,636 s on 32 vCPUs (AMD EPYC).", "rev-vdW-DF2 single point in our DFT code, with a search for lower electronic states, 5 runs (105 to 134 atoms): 33 to 106 s each on 16 vCPUs (AMD EPYC, Intel Xeon).", "RPBE single point in our DFT code, with a search for lower electronic states, 5 runs (105 to 134 atoms): 28 to 60 s each on 16 vCPUs (AMD EPYC, Intel Xeon).", "HSE06-D3(BJ) single point in our DFT code, with a search for lower electronic states (108 atoms): 13 s on one H100.", "ωB97M-V single point in our DFT code, with a search for lower electronic states, 4 runs (105 to 121 atoms): 31 to 46 s each on one H200.", "HSE06-D3(BJ) single point in our DFT code, with a search for lower electronic states, 3 runs (105 to 121 atoms): 15 to 19 s each on one H200.", "HSE06-D3(BJ) single point in our DFT code, with a search for lower electronic states (134 atoms): 697 s on 16 vCPUs (Intel Xeon).", "ωB97M-V single point in our DFT code, with a search for lower electronic states (134 atoms): 1,173 s on 16 vCPUs (AMD EPYC).", "search for a molecule's low forms with the learned potential OrbMol-v2, 6 runs (2 to 29 atoms): 8 to 932 s each on 8 vCPUs (AMD EPYC).", "r²SCAN+rVV10 relaxation of a molecule in our DFT code, with the learned potential OrbMol-v2 choosing the steps, 6 runs (2 to 29 atoms): 12 to 823 s each on 16 vCPUs (AMD EPYC, Intel Xeon).", "r²SCAN+rVV10 single point of a molecule in our DFT code, with a search for lower electronic states, 4 runs (2 to 16 atoms): 32 to 53 s each on 8 vCPUs (AMD EPYC).", "rev-vdW-DF2 single point of a molecule in our DFT code, with a search for lower electronic states, 4 runs (2 to 16 atoms): 18 to 34 s each on 8 vCPUs (AMD EPYC).", "RPBE single point of a molecule in our DFT code, with a search for lower electronic states, 4 runs (2 to 16 atoms): 9 to 20 s each on 8 vCPUs (AMD EPYC).", "HSE06-D3(BJ) single point of a molecule in our DFT code, with a search for lower electronic states, 3 runs (15 to 29 atoms): 13 to 19 s each on one H200.", "ωB97M-V single point of a molecule in our DFT code, with a search for lower electronic states, 3 runs (15 to 29 atoms): 21 to 29 s each on one H200.", "HSE06-D3(BJ) single point of a molecule in our DFT code, with a search for lower electronic states, 2 runs (2 to 3 atoms): 19 to 27 s each on 8 vCPUs (AMD EPYC).", "ωB97M-V single point of a molecule in our DFT code, with a search for lower electronic states, 2 runs (2 to 3 atoms): 57 to 66 s each on 8 vCPUs (AMD EPYC).", "r²SCAN+rVV10 single point of a molecule in our DFT code, with a search for lower electronic states, 2 runs (29 atoms): 47 to 134 s each on 16 vCPUs (AMD EPYC, Intel Xeon).", "rev-vdW-DF2 single point of a molecule in our DFT code, with a search for lower electronic states, 2 runs (29 atoms): 32 to 55 s each on 16 vCPUs (AMD EPYC).", "RPBE single point of a molecule in our DFT code, with a search for lower electronic states, 2 runs (29 atoms): 17 to 41 s each on 16 vCPUs (AMD EPYC, Intel Xeon).", "HSE06-D3(BJ) single point of a molecule in our DFT code, with a search for lower electronic states (29 atoms): 342 s on 16 vCPUs (Intel Xeon).", "a run of our DFT code that needed more memory (29 atoms): 142 s on 16 vCPUs (Intel Xeon).", "ωB97M-V single point of a molecule in our DFT code, with a search for lower electronic states (29 atoms): 27 s on one H100.", "r²SCAN+rVV10 single point of the bulk crystal in our DFT code, with a search for lower electronic states (3 atoms): 4 s on 16 vCPUs (AMD EPYC).", "rev-vdW-DF2 single point of the bulk crystal in our DFT code, with a search for lower electronic states (3 atoms): 3 s on 16 vCPUs (AMD EPYC).", "RPBE single point of the bulk crystal in our DFT code, with a search for lower electronic states (3 atoms): 4 s on 16 vCPUs (AMD EPYC).", "HSE06-D3(BJ) single point of the bulk crystal in our DFT code, with a search for lower electronic states (3 atoms): 34 s on 16 vCPUs (AMD EPYC).", "ωB97M-V single point of the bulk crystal in our DFT code, with a search for lower electronic states (3 atoms): 17 s on one H200."]}